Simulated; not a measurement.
{"formula": "CaTaO2N", "space_group": "Pmc2_1", "property": "relaxed structure and ground state", "method": {"name": "PBE+D3", "program": "dft", "in_general": "The crystal is relaxed with density functional theory in a plane-wave PAW code, using PBE+D3, with spin. That is PBE, a GGA functional, with the D3(BJ) correction for dispersion forces. DFT starts from a learned potential's guess (PET-MAD or PET-OMat) where that lies near the starting structure, and from the starting structure too where the guess goes far. A few collinear magnetic orders are tried wherever a moment survives, and the relaxation keeps the starting symmetry unless such an order lowers it. All this is at 0 K, for perfectly ordered crystals, without zero-point energy, spin–orbit coupling or a Hubbard U.", "caveats": ["The real crystal has O and N mixed. This is an ordered model of it."]}, "values": {"volume_Å3_per_atom": 12.26, "density_g_per_cm3": 7.23, "formation_energy_eV_per_atom": -2.481, "band_gap_eV": 1.67, "least_direct_gap_eV": 1.7, "magnetic_order": "none"}, "structure": {"cell": {"a": 7.794, "b": 5.552, "c": 5.667}, "sites": [["Ca", "2a", 0, 0.2349, 0], ["Ca", "2b", 0.5, 0.259, 0.086], ["Ta", "4c", 0.2544, 0.2642, 0.5483], ["O", "2a", 0, 0.3331, 0.5536], ["O", "2b", 0.5, 0.1496, 0.5058], ["O", "4c", 0.2011, 0.0394, 0.2393], ["N", "4c", 0.2972, 0.4634, 0.8208]], "relaxed_in": "PBE+D3", "starting_structure": "a calculated one from the Materials Project", "before_relaxation": {"space_group": "Pmc2_1", "cell": {"a": 7.858, "b": 5.597, "c": 5.715}, "sites": [["Ca", "2a", 0, 0.2321, 0], ["Ca", "2b", 0.5, 0.2577, 0.0868], ["Ta", "4c", 0.2541, 0.2654, 0.5494], ["O", "2a", 0, 0.332, 0.5555], ["O", "2b", 0.5, 0.1533, 0.5084], ["O", "4c", 0.202, 0.0376, 0.2414], ["N", "4c", 0.296, 0.4643, 0.8212]]}}, "notes_on_the_results": {"notes": ["Relaxed CaTaO₂N: space group Pmc2_1, 20 atoms in the primitive cell, 12.26 Å³ per atom, 7.23 g/cm³", "Neighbours: Ca1 has 6 O at 2.34 to 2.64 Å and 2 N at 2.83 Å [2 more O at 3.17 to 3.18 Å]. Ca2 has 4 O (1 at 2.31, 1 at 2.46 and 2 at 2.77 Å) and 4 N (2 at 2.46 and 2 at 2.58 Å) [2 more O at 3.32 to 3.34 Å]. Ta has 2 N at 1.93 and 2.02 Å and 4 O at 2.02 to 2.19 Å [TaN₂O₄ octahedron, angles 85 to 96°]. O1 and O2 have 2 Ta at 2.02 to 2.03 Å (141 to 158° apart) and 2 Ca at 2.31 to 2.59 Å. O3 has 2 Ta at 2.05 and 2.19 Å and 3 Ca (1 at 2.34, 1 at 2.64 and 1 at 2.77 Å). N has 2 Ta at 1.93 and 2.02 Å (156° apart) and 3 Ca (1 at 2.46, 1 at 2.58 and 1 at 2.83 Å). The shortest Ca–Ta distance is 3.24 Å, Ta–Ta 3.83 Å and Ca–Ca 3.85 Å.", "Formation energy: −2.481 eV per atom, from fcc Ca (space group Fm-3m), bcc Ta (space group Im-3m), O₂ molecules and N₂ molecules.", "Magnetism: no moments survive from a start with parallel spins.", "Band gap (PBE+D3): 1.67 eV, indirect, from the zone-boundary point k = (0.5, 0, 0) to Γ. The least direct gap is 1.70 eV, at Γ. Here k is in the reciprocal axes of the conventional cell."]}, "run_times": {"this_calculation": ["The learned potential PET-MAD, first guess at the structure, which DFT may not use (20 atoms): 10 s on 4 vCPUs (AMD EPYC).", "PBE+D3 single point, 2 runs (20 atoms): 14 s (36 k-points, spin-polarised) and 19 s (150 k-points) on 4 vCPUs (AMD EPYC).", "PBE+D3 relaxation (20 atoms, 36 k-points, 7 steps): 15 s on 4 vCPUs (AMD EPYC).", "PBE+D3 single point with band energies, 3 runs (20 atoms, 36 k-points): from 10 s (bands at 6 k-points) to 24 s (bands at 71 k-points) on 4 vCPUs (AMD EPYC), summing to 47 s.", "s-dftd3, D3 dispersion energies at several volumes (20 atoms): 2 s on 4 vCPUs (AMD EPYC).", "Together these used 7.1 vCPU-minutes."]}}